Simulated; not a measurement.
{"title": "Co-reactant's ligand exchange, on α-cristobalite SiO₂(101) with 4.9 single silanols per nm²: first VOCl₃ binds at O–H and loses Cl as HCl; and in this step H₂O replaces the grafted group's Cl with OH, releasing HCl, helped by one H₂O from the gas, which passes the proton on", "sort": "co-reactant's ligand exchange", "process": "Steps of this sort occur in a co-reactant's half-cycle of atomic layer deposition. These molecules and this surface are one of many combinations that were calculated for comparison, and need not be a working process.", "equation": "O–VOCl₂* + H₂O + H₂O → O–VOCl(OH)* + HCl + H₂O", "notation": "A star marks what is bound to the surface. The atoms before a grafted atom count the surface's hydrogens that its ligands have taken, and it may be bonded to more. Energies from the gas include the helping molecule's own adsorption.", "surface": "α-cristobalite SiO₂(101) with 4.9 single silanols per nm², carrying the product of O–H* + VOCl₃ → O–VOCl₂* + HCl. Its V atom is bonded to one O of the face's own", "molecules": ["VOCl₃, trichlorooxovanadium", "H₂O, water", "HCl, hydrogen chloride"], "series": [{"series": "on α-cristobalite SiO₂(101) with 4.9 single silanols per nm²: first MOCl₃ binds at O–H and loses Cl as HCl; and in this step H₂O replaces the grafted group's Cl with OH, releasing HCl, helped by one H₂O from the gas, which passes the proton on", "what_changes": "the central atom M", "here": "V"}, {"series": "on α-cristobalite SiO₂(101) with 4.9 single silanols per nm²: first VOL₃ binds at O–H and loses L as HL; and in this step H₂O replaces the grafted group's L with OH, releasing HL, helped by one H₂O from the gas, which passes the proton on", "what_changes": "the ligand L", "here": "Cl"}, {"series": "on α-cristobalite SiO₂(101) with 4.9 single silanols per nm²: first a precursor of V binds at O–H and loses Cl as HCl; and in this step H₂O replaces the grafted group's Cl with OH, releasing HCl, helped by one H₂O from the gas, which passes the proton on", "what_changes": "the rest of the precursor", "here": "VOCl₃"}, {"series": "on α-cristobalite SiO₂(101) with 4.9 single silanols per nm²: first VOCl₃ binds at O–H and loses Cl as HCl; and in this step H₂O replaces the grafted group's Cl with OH, releasing HCl, with or without a helper, whose own adsorption counts in energies from the gas", "what_changes": "the helping molecule", "here": "one H₂O from the gas, which passes the proton on"}], "method": {"slab": "The slab was cut from the bulk crystal, with two sheets of tetrahedra. Its lowest layers are held at the bulk's places, and their cut bonds are capped with H. Its top was annealed with the learned potential PET-MAD-S 1.6, and r²SCAN+rVV10 then chose among several forms. The cell has r²SCAN+rVV10's own lattice constants. For this record DFT relaxed all but the 40 held atoms of the slab's 115 (VSi₃₂H₁₅O₆₅Cl₂), in a periodic cell of 12.86 by 12.86 Å at 99° (1.63 nm²) that is 25 Å high.", "dft": "Plane-wave PAW DFT in our DFT code, with a cutoff of 540 eV (around which the plane waves fade out), the Γ point alone, Gaussian smearing of 0.01 eV and a dipole correction. Each gas is one molecule in a box, at the same cutoff. Structures were converged on r²SCAN+rVV10's own forces, to 0.03 eV/Å unless a doubt says otherwise, by our optimiser, in which a learned potential only chooses the next point. Each energy is then a single point with a search for lower electronic states, magnetic ones included. The values in HSE06-D3(BJ), rev-vdW-DF2, RPBE and ωB97M-V are such single points on r²SCAN+rVV10's structures, and not those methods' own minima or saddles. RPBE has no dispersion term, so can put a state that dispersion binds, as it does a large adsorbed molecule, far too high.", "search": "Paths were searched with the potential PET-MAD (PET-MAD-S 1.6, learned from r²SCAN without spin), with D3(BJ) added. From 2 choices of reacting atoms it relaxed 277 poses with the bonds half made, tried to climb from 36 of them to saddles, and drove the bonds from 20 other starts, and found 47 paths, repeats included. A second learned potential made 176 further searches for saddles and relaxed 200 poses of the adsorbed gas. 5 of the lowest paths were then tried in DFT. The record gives one that runs downhill from the gas if there is one, and otherwise the lowest, preferring those without side reactions. Each saddle has a negative curvature in DFT, and was followed down on both sides. A lower path, or another reaction altogether, may exist. Any barrier between the gas and the path's start wasn't searched for in DFT.", "clusters": "A value “on a cluster” is the slab's in ωB97M-V, plus the named method's less ωB97M-V's on H5Cl2O4V, which is cut from each structure around the reacting atoms, with H on its 1 cut bonds. A gas is its own cluster. Those runs are our DFT code's, all-electron and scalar-relativistic, with the functionals in x2c-TZVPPall with added diffuse functions, and with no counterpoise correction. CCSD(T) is on restricted Hartree–Fock orbitals, with a frozen core and frozen natural orbitals, in x2c-TZVPPall, and MP2 adds the step to x2c-QZVPPall with diffuse functions, without extrapolating. Whatever the cluster leaves out, such as most of a molecule's binding by dispersion, stays the hybrid's. As a test of the cut, the change from r²SCAN+rVV10 to ωB97M-V in the barrier differs by 0.07 eV between cluster and slab, or 12% of that value.", "zero_point_terms": "They are harmonic, from the vibrations of 11 atoms at and around the reacting bonds, with all the others held. Each is for r²SCAN+rVV10's own states, and needn't suit a method whose value is between others.", "warnings": "The optimiser's points go through the program's interface for dynamics, which can warn of a trajectory's energy whenever the search jumps to an unrelated structure. A real change of electronic state at a given structure shows against its single point, and is then listed as a doubt."}, "known_errors": ["This sort of step missed our check against measurements. Against 4 measured apparent activation energies, of silanes with silica's OH and of water with Al–CH₃, with zero-point terms added, r²SCAN+rVV10 was off by 0.27 eV on average (31% of their mean size), and too low in 2. On the same structures the error was 0.26 eV (30%) in HSE06-D3(BJ), 0.28 eV (33%) in rev-vdW-DF2, 0.48 eV (56%) in RPBE. Of 5 differences over 0.3 eV between those cases, r²SCAN+rVV10 had the right sign in 3, and was off by 0.45 eV (55%) on average. One reference was measured in supercritical CO₂, and one is our slope through two measured rates. No barrier of a metal precursor, or on a nitride, was checked. As a rough test of energies, one molecule's ligand exchanges in r²SCAN+rVV10 released this share of a whole cycle's measured heat, which includes the film's condensation: 72% for Al₂O₃.", "In 97 random steps of this kind, searched with one potential, a second search with twice the tries found a path more than 0.1 eV lower, or one with no barrier, in 16, where barriers averaged 0.9 eV. Three slower ones hadn't ended, and neither search can find a mechanism that wasn't among its routes.", "On our structures, mostly of non-metals, VASP's single points repeated 133 of r²SCAN+rVV10's barriers to 0.008 eV on average (1% of their mean size), and 159 reaction energies to 0.012 eV (1%). A finer k-mesh moved such values by under 0.01 eV on average (under 1%), and by 0.17 eV at most.", "Energies are electronic ones, extrapolated to no smearing, with no zero-point, thermal or entropy terms and no spin–orbit coupling. They hold for this slab and coverage, and the slab's size wasn't varied for this case."], "reacting_bonds": {"site_and_mechanism": "at the grafted V, with H₂O passing the proton on", "bonds_to_form": ["H117–O119", "H120–Cl114", "V112–O116"], "bonds_to_break": ["O119–H120", "O116–H117"], "bonds_free_to_break_or_stay": ["V112–Cl114"]}, "outcome": "One saddle was found on the path. The path's largest rise is from the adsorbed complex to the products apart.", "values": [{"quantity": "barrier", "definition": "The energy of the saddle less that of the adsorbed complex. The path itself starts 0.06 eV above the latter, and no barrier between those two was calculated.", "eV": {"r²SCAN+rVV10": 0.6, "CCSD(T) on a cluster": null, "HSE06-D3(BJ)": 0.71, "rev-vdW-DF2": 0.56, "RPBE": 0.53, "ωB97M-V": 0.78}, "agreement": "The slab's 4 methods with dispersion span 0.22 eV, or 37% of r²SCAN+rVV10's value.", "zero_point_term_to_add_eV": {"r²SCAN+rVV10": -0.13}}, {"quantity": "saddle's energy from the gas", "definition": "The energy of the saddle less that of the reactants apart. It's negative where the saddle lies below the gas's level.", "eV": {"r²SCAN+rVV10": -0.68, "CCSD(T) on a cluster": null, "HSE06-D3(BJ)": -0.47, "rev-vdW-DF2": -0.55, "RPBE": 0.27, "ωB97M-V": -0.36}, "agreement": "The slab's 4 methods with dispersion agree on the sign, and span 0.32 eV, or 47% of r²SCAN+rVV10's value. RPBE, without dispersion, has the opposite sign to r²SCAN+rVV10.", "zero_point_term_to_add_eV": {"r²SCAN+rVV10": 0.1}}, {"quantity": "reverse barrier", "definition": "The energy of the saddle less that of the path's end.", "eV": {"r²SCAN+rVV10": 0.03, "CCSD(T) on a cluster": null, "HSE06-D3(BJ)": 0.14, "rev-vdW-DF2": 0.06, "RPBE": 0.24, "ωB97M-V": 0.19}, "agreement": "The slab's 4 methods with dispersion span 0.16 eV.", "zero_point_term_to_add_eV": {"r²SCAN+rVV10": 0.0}}, {"quantity": "largest rise", "definition": "Each method's own largest rise from one state to a later one, between the reactants and the products, among the states that it calculated. In r²SCAN+rVV10 it's from the adsorbed complex to the products apart.", "eV": {"r²SCAN+rVV10": 1.34, "CCSD(T) on a cluster": null, "HSE06-D3(BJ)": 1.29, "rev-vdW-DF2": 1.17, "RPBE": 0.53, "ωB97M-V": 1.24}, "agreement": "The slab's 4 methods with dispersion span 0.17 eV, or 13% of r²SCAN+rVV10's value.", "zero_point_term_to_add_eV": {"r²SCAN+rVV10": -0.28}}, {"quantity": "adsorption energy", "definition": "The energy of the adsorbed complex less that of the reactants apart. It's negative where the gas binds, before it reacts. Only places near the reacting sites were searched.", "eV": {"r²SCAN+rVV10": -1.28, "CCSD(T) on a cluster": null, "HSE06-D3(BJ)": -1.17, "rev-vdW-DF2": -1.1, "RPBE": -0.26, "ωB97M-V": -1.15}, "agreement": "The slab's 4 methods with dispersion agree on the sign, and span 0.18 eV, or 14% of r²SCAN+rVV10's value. RPBE, without dispersion, has the same sign as r²SCAN+rVV10.", "zero_point_term_to_add_eV": {"r²SCAN+rVV10": 0.23}}, {"quantity": "reaction energy", "definition": "The energy of the products apart less that of the reactants apart. It's negative where the step releases energy. The surface after was relaxed from this path's end, and may not be in its lowest form.", "eV": {"r²SCAN+rVV10": 0.06, "CCSD(T) on a cluster": null, "HSE06-D3(BJ)": 0.11, "rev-vdW-DF2": 0.07, "RPBE": 0.2, "ωB97M-V": 0.09}, "agreement": "The slab's 4 methods with dispersion agree on the sign, and span 0.05 eV. RPBE, without dispersion, has the same sign as r²SCAN+rVV10.", "zero_point_term_to_add_eV": {"r²SCAN+rVV10": -0.05}}, {"quantity": "reaction energy before anything leaves", "definition": "The energy of the path's end less that of the reactants apart.", "eV": {"r²SCAN+rVV10": -0.71, "CCSD(T) on a cluster": null, "HSE06-D3(BJ)": -0.61, "rev-vdW-DF2": -0.6, "RPBE": 0.03, "ωB97M-V": -0.55}, "agreement": "The slab's 4 methods with dispersion agree on the sign, and span 0.16 eV, or 23% of r²SCAN+rVV10's value.", "zero_point_term_to_add_eV": {"r²SCAN+rVV10": 0.1}}, {"quantity": "desorption energy of what leaves", "definition": "The energy of the products apart less that of the path's end. It includes the surface's relaxation afterwards, and no barrier to it was searched for.", "eV": {"r²SCAN+rVV10": 0.78, "CCSD(T) on a cluster": null, "HSE06-D3(BJ)": 0.72, "rev-vdW-DF2": 0.67, "RPBE": 0.17, "ωB97M-V": 0.65}, "agreement": "The slab's 4 methods with dispersion agree on the sign, and span 0.13 eV, or 17% of r²SCAN+rVV10's value. RPBE, without dispersion, has the same sign as r²SCAN+rVV10.", "zero_point_term_to_add_eV": {"r²SCAN+rVV10": -0.15}}], "rate_constants": {"about": "log₁₀ of rates in s⁻¹ over one saddle at one site, by harmonic transition-state theory. Each takes its method's energies, and r²SCAN+rVV10's quantum vibrations of the atoms that the zero-point terms cover, with those under 50 cm⁻¹ raised to that. The spread is that of the methods with dispersion. It isn't the whole error, since tunnelling, other paths, anharmonic motion and the other atoms' entropy are left out. None is given where a barrier is too low for the theory, or from a molecule that the method binds by under 3kT. They haven't been checked against measurements, and aren't rates of growth or etching.", "tables": [{"of": "From the adsorbed complex over the saddle. The molecule can desorb instead, so this doesn't rank gases by how readily they react. The products lie above this saddle, so the whole step can be far slower.", "rates": [{"celsius": 100, "log10_per_second": {"r²SCAN+rVV10": 6.6, "HSE06-D3(BJ)": 5.1, "rev-vdW-DF2": 7.1, "RPBE": null, "ωB97M-V": 4.1}, "spread_in_decades": 3.0}, {"celsius": 200, "log10_per_second": {"r²SCAN+rVV10": 8.0, "HSE06-D3(BJ)": 6.8, "rev-vdW-DF2": 8.4, "RPBE": null, "ωB97M-V": 6.0}, "spread_in_decades": 2.4}, {"celsius": 300, "log10_per_second": {"r²SCAN+rVV10": 8.9, "HSE06-D3(BJ)": 7.9, "rev-vdW-DF2": 9.2, "RPBE": null, "ωB97M-V": 7.3}, "spread_in_decades": 1.9}, {"celsius": 400, "log10_per_second": {"r²SCAN+rVV10": 9.5, "HSE06-D3(BJ)": 8.7, "rev-vdW-DF2": 9.8, "RPBE": null, "ωB97M-V": 8.1}, "spread_in_decades": 1.7}]}, {"of": "Backwards from the path's end over the saddle. The molecule can desorb instead, so this doesn't rank gases by how readily they react.", "rates": [{"celsius": 100, "log10_per_second": {"r²SCAN+rVV10": 11.0, "HSE06-D3(BJ)": 9.6, "rev-vdW-DF2": 10.7, "RPBE": null, "ωB97M-V": 8.9}, "spread_in_decades": 2.1}, {"celsius": 200, "log10_per_second": {"r²SCAN+rVV10": 11.1, "HSE06-D3(BJ)": 9.9, "rev-vdW-DF2": 10.8, "RPBE": null, "ωB97M-V": 9.4}, "spread_in_decades": 1.7}, {"celsius": 300, "log10_per_second": {"r²SCAN+rVV10": 11.1, "HSE06-D3(BJ)": 10.1, "rev-vdW-DF2": 10.9, "RPBE": null, "ωB97M-V": 9.7}, "spread_in_decades": 1.4}, {"celsius": 400, "log10_per_second": {"r²SCAN+rVV10": 11.1, "HSE06-D3(BJ)": 10.3, "rev-vdW-DF2": 10.9, "RPBE": null, "ωB97M-V": 9.9}, "spread_in_decades": 1.2}]}]}, "notes": ["A separate search over sites and conformers found no product of this equation alone that lies more than 0.05 eV below this path's.", "CCSD(T) on a cluster gave no energy for the surface before the step, the saddle, the path's end, the adsorbed complex and the surface after the step. Its T₁ diagnostic of 0.033 is too large for one reference to be trusted."], "states": {"about": "All of these are r²SCAN+rVV10's, unless a key names another method. An atom's number is its place in the cell, and a bonded neighbour is any atom within about 1.3 times the sum of the covalent radii, which at a saddle can be a mere contact. Energies count from the surface before the step, with any arriving gas far away. An imaginary wavenumber is from DFT's curvature along a direction that the optimiser's model gave, so its size is a lower limit. Stiff vibrations are the harmonic ones above 1300 cm⁻¹, of the atoms around the reacting bonds alone. A slab's gap and edges are those of the whole thin slab at its k-points, surface states and underside included, so they aren't the material's own. Where a molecule has no bound empty level, its LUMO is a state of its box. The dipole is the whole cell's, and is positive where its positive end is on top.", "in_order": [{"state": "the surface before the step", "is": "a minimum", "lengths_Å": {"V112–Cl114": 2.16}, "bonded_neighbours_Å": {"V112": "O113 1.57, O105 1.73, Cl115 2.14, Cl114 2.16", "Cl114": "V112 2.16"}, "bader_charges_e": {"V112": 2.13, "Cl114": -0.49}, "gap_eV": {"r²SCAN+rVV10": 3.23, "HSE06-D3(BJ)": 4.54}, "band_edges_from_the_vacuum_eV": {"r²SCAN+rVV10": {"highest_filled": -8.24, "lowest_empty": -5.01}, "HSE06-D3(BJ)": {"highest_filled": -9.13, "lowest_empty": -4.6}}, "dipole_e_Å": -0.06}, {"state": "the first arriving gas", "is": "a molecule of H₂O", "lengths_Å": {"O116–H117": 0.96}, "stiff_vibrations_per_cm": [1642, 3811, 3913], "bonded_neighbours_Å": {"O116": "H117 0.96, H118 0.96", "H117": "O116 0.96"}, "bader_charges_e": {"O116": -1.13, "H117": 0.57}, "homo_lumo_gap_eV": {"r²SCAN+rVV10": 7.22, "HSE06-D3(BJ)": 7.97}}, {"state": "the second arriving gas", "is": "a molecule of H₂O", "lengths_Å": {"O119–H120": 0.96}, "stiff_vibrations_per_cm": [1642, 3811, 3913], "bonded_neighbours_Å": {"O119": "H120 0.96, H121 0.96", "H120": "O119 0.96"}, "bader_charges_e": {"O119": -1.13, "H120": 0.57}, "homo_lumo_gap_eV": {"r²SCAN+rVV10": 7.22, "HSE06-D3(BJ)": 7.97}}, {"state": "the adsorbed complex", "is": "a minimum off the path, the lowest that was found with the gas whole, which may lie at another site", "energy_eV": -1.28, "lengths_Å": {"H117–O119": 1.44, "O119–H120": 0.98, "O116–H117": 1.05, "O116–V112": 2.04, "H121–O107": 1.82}, "stiff_vibrations_per_cm": [1676, 1705, 2218, 3546, 3556, 3769], "bonded_neighbours_Å": {"O107": "H110 0.97, Si83 1.63", "V112": "O113 1.56, O105 1.76, O116 2.04, Cl115 2.21, Cl114 2.36", "O116": "H118 0.97, H117 1.05, V112 2.04", "H117": "O116 1.05", "O119": "H120 0.98, H121 0.98", "H120": "O119 0.98", "H121": "O119 0.98"}, "bader_charges_e": {"O107": -1.45, "V112": 2.18, "O116": -1.2, "H117": 0.66, "O119": -1.22, "H120": 0.63, "H121": 0.64, "sum over the atoms from the gas": 0.11}, "gap_eV": {"r²SCAN+rVV10": 2.72, "HSE06-D3(BJ)": 3.91}, "dipole_e_Å": -0.19}, {"state": "the path's start", "is": "a minimum", "energy_eV": -1.22, "lengths_Å": {"H117–O119": 1.59, "H120–Cl114": 3.34, "V112–O116": 2.05, "O119–H120": 0.96, "O116–H117": 1.01, "V112–Cl114": 2.23}}, {"state": "the saddle", "is": "a saddle", "energy_eV": -0.68, "lengths_Å": {"H117–O119": 0.97, "H120–Cl114": 1.44, "V112–O116": 1.77, "O119–H120": 1.38, "O116–H117": 2.16, "V112–Cl114": 2.88}, "angles_deg": {"H120–O119–H117": 97, "O116–H117–O119": 126, "O119–H120–Cl114": 171, "V112–Cl114–H120": 91, "H117–O116–V112": 129, "Cl114–V112–O116": 77}, "imaginary_wavenumber_per_cm": 34, "stiff_vibrations_per_cm": [1329, 1671, 3361, 3450, 3724], "bonded_neighbours_Å": {"V112": "O113 1.61, O105 1.76, O116 1.77, Cl115 2.16, Cl114 2.88", "Cl114": "H120 1.44, V112 2.88", "O116": "H118 0.99, V112 1.77", "H117": "O119 0.97", "O119": "H117 0.97, H121 0.98", "H120": "Cl114 1.44"}, "bader_charges_e": {"V112": 2.22, "Cl114": -0.54, "O116": -1.12, "H117": 0.61, "O119": -1.15, "H120": 0.49}, "gap_eV": {"r²SCAN+rVV10": 2.6, "HSE06-D3(BJ)": 3.78}, "dipole_e_Å": -0.66}, {"state": "the path's end", "is": "a minimum", "energy_eV": -0.71, "lengths_Å": {"H117–O119": 0.96, "H120–Cl114": 1.33, "V112–O116": 1.73, "O119–H120": 1.7, "O116–H117": 3.44, "V112–Cl114": 3.75}, "stiff_vibrations_per_cm": [1653, 2326, 3280, 3555, 3806], "bonded_neighbours_Å": {"V112": "O113 1.60, O116 1.73, O105 1.74, Cl115 2.15", "Cl114": "H120 1.33", "O116": "H118 0.99, V112 1.73", "H117": "O119 0.96", "O119": "H117 0.96, H121 0.98", "H120": "Cl114 1.33"}, "bader_charges_e": {"V112": 2.21, "Cl114": -0.45, "O116": -1.07, "H117": 0.59, "O119": -1.17, "H120": 0.4}, "gap_eV": {"r²SCAN+rVV10": 2.73, "HSE06-D3(BJ)": 3.91}, "dipole_e_Å": -0.63}, {"state": "the surface after the step", "is": "a minimum", "lengths_Å": {"V112–O116": 1.73}, "stiff_vibrations_per_cm": [3253], "bonded_neighbours_Å": {"V112": "O113 1.60, O116 1.73, O105 1.74, Cl115 2.15", "O116": "H118 0.99, V112 1.73"}, "bader_charges_e": {"V112": 2.21, "O116": -1.07}, "gap_eV": {"r²SCAN+rVV10": 3.7, "HSE06-D3(BJ)": 5.05}, "band_edges_from_the_vacuum_eV": {"r²SCAN+rVV10": {"highest_filled": -8.32, "lowest_empty": -4.62}, "HSE06-D3(BJ)": {"highest_filled": -9.19, "lowest_empty": -4.15}}, "dipole_e_Å": -0.24}, {"state": "the first leaving gas", "is": "a molecule of HCl", "lengths_Å": {"H120–Cl114": 1.28}, "stiff_vibrations_per_cm": [2970], "bonded_neighbours_Å": {"Cl114": "H120 1.28", "H120": "Cl114 1.28"}, "bader_charges_e": {"Cl114": -0.29, "H120": 0.29}, "homo_lumo_gap_eV": {"r²SCAN+rVV10": 7.77, "HSE06-D3(BJ)": 8.29}}, {"state": "the second leaving gas", "is": "a molecule of H₂O", "lengths_Å": {"H117–O119": 0.96}, "stiff_vibrations_per_cm": [1642, 3809, 3911], "bonded_neighbours_Å": {"H117": "O119 0.96", "O119": "H117 0.96, H121 0.96"}, "bader_charges_e": {"H117": 0.57, "O119": -1.13}, "homo_lumo_gap_eV": {"r²SCAN+rVV10": 7.22, "HSE06-D3(BJ)": 7.97}}]}, "structures": {"about": "Positions in Å of the reacting groups and the atoms that hold them, with the vacuum along +z. The slab is periodic in its plane, so two bonded atoms may be printed a cell apart. The minima and saddles are r²SCAN+rVV10's.", "the path's start": "O105 5.01 11.64 14.25; V112 4.03 11.97 15.72; O113 2.70 12.65 15.19; Cl114 3.52 11.42 17.82; Cl115 5.28 13.66 16.33; O116 3.74 9.96 15.51; H117 2.86 9.56 15.80; H118 4.10 9.48 14.74; O119 1.34 9.17 16.00; H120 1.01 9.44 16.86; H121 0.93 9.76 15.35", "the saddle": "O105 5.03 11.64 14.25; V112 3.89 11.46 15.57; O113 2.70 12.47 15.17; Cl114 2.03 10.89 17.69; Cl115 5.09 12.12 17.24; O116 3.47 9.76 15.28; H117 1.59 8.76 15.60; H118 4.11 9.21 14.78; O119 0.76 9.17 15.88; H120 1.30 10.00 16.83; H121 0.57 9.80 15.15", "the path's end": "O105 5.07 11.70 14.26; V112 3.89 11.31 15.48; O113 2.63 12.29 15.28; Cl114 1.01 10.17 17.60; Cl115 4.76 11.52 17.43; O116 3.36 9.70 15.12; H117 0.35 8.04 14.98; H118 4.01 9.05 14.75; O119 -0.25 8.74 15.27; H120 0.44 9.44 16.66; H121 0.00 9.51 14.73"}, "run_times": ["search for the lowest product with the learned potential PET-MAD and D3(BJ), 2 runs (117 to 121 atoms): 307 to 485 s each on 16 vCPUs (AMD EPYC).", "first guesses at the step's saddles with the learned potential PET-MAD and D3(BJ), 2 runs (117 to 121 atoms): 385 to 431 s each on 16 vCPUs (AMD EPYC).", "relaxations with a learned potential, and not DFT, 3 runs (115 to 121 atoms): 34 to 69 s each on one shared H100.", "checks of the proposed structures with the learned potential PET-MAD and D3(BJ), 3 runs (117 to 121 atoms): 27 to 285 s each on 8 vCPUs (Intel Xeon).", "r²SCAN+rVV10 relaxation in our DFT code, with the learned potential PET-MAD choosing the steps, 15 runs (112 to 121 atoms): 32 to 144 s each on 16 vCPUs (AMD EPYC, Intel Xeon).", "r²SCAN+rVV10 single point in our DFT code, with a search for lower electronic states, 18 runs (112 to 121 atoms): 43 to 283 s each on 16 vCPUs (AMD EPYC, AMD EPYC 9755, Intel Xeon, Intel Xeon 6975P-C).", "r²SCAN+rVV10 relaxation of a molecule in our DFT code, with the learned potential PET-MAD choosing the steps, 4 runs (2 to 5 atoms): 12 to 35 s each on 8 vCPUs (AMD EPYC, Intel Xeon).", "r²SCAN+rVV10 single point of a molecule in our DFT code, with a search for lower electronic states, 4 runs (2 to 5 atoms): 15 to 38 s each on 8 vCPUs (AMD EPYC, AMD EPYC 9755, Intel Xeon).", "search for the step's paths with the learned potential PET-MAD and D3(BJ) (121 atoms): 4,680 s on 16 vCPUs (Intel Xeon).", "searches for saddles and their ends with a learned potential, and not DFT, 3 runs (121 atoms): 54 to 214 s each on one shared H100.", "turning groups about their bonds, with no energies: 2 s on 4 vCPUs (AMD EPYC).", "r²SCAN+rVV10 search for saddles and their ends in our DFT code, with the learned potential PET-MAD choosing the steps (121 atoms): 1,572 s on 16 vCPUs (AMD EPYC).", "rev-vdW-DF2 single point of a molecule in our DFT code, with a search for lower electronic states, 3 runs (2 to 3 atoms): 11 to 24 s each on 8 vCPUs (AMD EPYC, Intel Xeon).", "RPBE single point of a molecule in our DFT code, with a search for lower electronic states, 3 runs (2 to 3 atoms): 6 to 15 s each on 8 vCPUs (AMD EPYC, Intel Xeon).", "HSE06-D3(BJ) single point of a molecule in our DFT code, with a search for lower electronic states, 3 runs (2 to 3 atoms): 12 to 44 s each on 8 vCPUs (AMD EPYC, Intel Xeon).", "ωB97M-V single point of a molecule in our DFT code, with a search for lower electronic states, 3 runs (2 to 3 atoms): 34 to 40 s each on 8 vCPUs (AMD EPYC).", "rev-vdW-DF2 single point in our DFT code, with a search for lower electronic states (115 atoms): 65 s on 16 vCPUs (Intel Xeon).", "RPBE single point in our DFT code, with a search for lower electronic states (115 atoms): 23 s on 16 vCPUs (AMD EPYC).", "HSE06-D3(BJ) single point in our DFT code, with a search for lower electronic states (115 atoms): 13 s on one H200.", "ωB97M-V single point in our DFT code, with a search for lower electronic states (115 atoms): 25 s on one H200.", "rev-vdW-DF2 single points on 4 structures in our DFT code, with a search for lower electronic states (121 atoms): 162 s on 16 vCPUs (AMD EPYC).", "RPBE single points on 4 structures in our DFT code, with a search for lower electronic states (121 atoms): 150 s on 16 vCPUs (AMD EPYC 9755).", "HSE06-D3(BJ) single points on 4 structures in our DFT code, with a search for lower electronic states (121 atoms): 1,394 s on 16 vCPUs (Intel Xeon).", "ωB97M-V single points on 4 structures in our DFT code, with a search for lower electronic states (121 atoms): 4,667 s on 16 vCPUs (Intel Xeon).", "r²SCAN+rVV10 force constants by finite differences in our DFT code, 5 runs (115 to 121 atoms): 249 to 936 s each on 16 vCPUs (AMD EPYC, Intel Xeon).", "r²SCAN+rVV10 force constants by finite differences in our DFT code, 3 runs (2 to 3 atoms): 29 to 67 s each on 8 vCPUs (AMD EPYC, Intel Xeon).", "single points of a molecule or a capped cluster in HSE06-D3(BJ), ωB97M-V, r²SCAN+rVV10, in a triple-zeta basis, in our DFT code, 8 runs (2 to 12 atoms): 2 to 15 s each on 8 vCPUs (AMD EPYC, AMD EPYC 9755).", "CCSD(T) of a molecule or a capped cluster in a triple-zeta basis, with MP2 in a quadruple-zeta one, in our DFT code, 5 runs (6 to 12 atoms): 23 to 143 s each on 16 vCPUs (AMD EPYC, Intel Xeon, Intel Xeon 6975P-C).", "CCSD(T) of a molecule or a capped cluster in a triple-zeta basis, with MP2 in a quadruple-zeta one, in our DFT code, 3 runs (2 to 3 atoms): 2 to 4 s each on 8 vCPUs (AMD EPYC, AMD EPYC 9755)."]}